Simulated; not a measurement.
{"formula": "Ba2CuWO6", "space_group": "C2", "property": "Bader charges", "method": {"name": "r²SCAN+U (U = 3 eV on Cu and 3 eV on W), with Bader's analysis of the density", "program": "our DFT code", "known_error": "In our tests on over 100 crystals, our DFT code's and VASP's mean charges of an element differed by 0.01 e in the median, and by about 0.3 e at most, in perchlorates, where our DFT code's match a calculation with all the electrons."}, "notes": ["Sites are numbered by element in the order of the structure's list, and are given only where an element's atoms differ by 0.05 e or more.", "A Bader charge is not an oxidation state: in a salt it's usually smaller, and in an alloy it also counts how the atoms share the space.", "Our own script averages the atoms' charges, and gives any maximum of the density on a bond between two like atoms of a non-metal or metalloid to those atoms.", "The values leave out spin–orbit coupling.", "The remaining notes are on the crystal's structure and ground state.", "In our tests on ten oxides and oxychlorides of divalent Cu, the gap in r²SCAN with a U missed measured ones by 0.4 eV on average, and was from 1.0 too narrow to 0.4 too wide.", "r²SCAN+U can choose the wrong magnetic order, or give one to a crystal that really has none.", "With a U, an order of the d orbitals can distort a crystal far more than it really does."], "values": {"mean_charges_e": {"Ba": 1.63, "Cu": 1.2, "W": 3.14, "O": -1.27}, "charges_of_unlike_sites_e": {"W1": 3.17, "W2": 3.12}, "mean_basin_volumes_Å3": {"Ba": 22.4, "Cu": 9.0, "W": 8.4, "O": 13.0}}, "structure": {"cell": {"a": 9.976, "b": 5.866, "c": 10.122, "beta": 109.19}, "sites": [["Ba", "4c", 0.1242, 0, 0.3786], ["Ba", "4c", 0.2131, 0.5327, 0.1488], ["Cu", "4c", 0.0997, 0.5375, 0.7836], ["W", "2a", 0, 0.0501, 0], ["W", "2b", 0, 0.4861, 0.5], ["O", "4c", 0.0435, 0.8297, 0.885], ["O", "4c", 0.0551, 0.2927, 0.8953], ["O", "4c", 0.0961, 0.5037, 0.3624], ["O", "4c", 0.1204, 0.7226, 0.6194], ["O", "4c", 0.1289, 0.2613, 0.5985], ["O", "4c", 0.1935, 0.0473, 0.1253]], "relaxed_in": "r²SCAN+U (U = 3 eV on Cu and 3 eV on W)", "starting_structure": "a calculated one from the Alexandria database"}, "ground_state": {"method": "r²SCAN+U", "program": "our DFT code", "energy_above_hull_meV_per_atom": 28, "magnetic_order": "antiferromagnetic"}, "notes_on_the_results": {"notes": ["The remaining notes are on the crystal's structure and ground state.", "The crystal's relaxation began in space group R-3m with 20 atoms in the primitive cell, and didn't keep that symmetry.", "Another structure of this formula, one from the Materials Project in space group I4/mmm, lies 22 meV per atom below the crystal."]}, "run_times": {"this_property": ["Our DFT code, r²SCAN+U single point with Bader charges (40 atoms, 98 k-points, spin-polarised): 2.6 min on 16 vCPUs (AMD EPYC)."]}}